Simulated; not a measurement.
{"property": "binding of a point defect to a dislocation", "host": "BAs", "host_structure": "zinc-blende", "dislocation": "30° Shockley partial", "burgers_vector": "1/6⟨112⟩, 1.95 Å long", "line": "⟨110⟩", "glide_plane": "{111}", "core": "As core", "form": "glide set, with its core atoms paired along the line", "defect": "interstitial F", "series": ["Interstitials at the 30° Shockley partial (As core) in BAs, by defect", "Interstitial F at the dislocations of BAs, by dislocation"], "definition": "The defect's energy in the perfect crystal less that at its best place found at the core, each over the same cell without it, so that a positive value means attraction. The defect is defined by the atoms added and removed, and may take any shape. The main value has the Fermi level at the middle of each method's own gap, and on each side the charge that HSE06 makes stable there, among those found. The cores' own bands keep their filling.", "cell": "A periodic cell of 576 atoms, 13.5 Å long along the line, has two straight dislocations of opposite sign, joined by a ribbon of intrinsic stacking fault. Each lies 16 Å from the nearest other, and the cell was strained to cancel its mean stress, except along the line. The two cores are chemically unlike, and can carry opposite charges, which shifts each one's electrostatic potential. One dislocation takes the defect.", "method": "Plane-wave PAW DFT in our DFT code, at 0 K, with no vibrations or spin–orbit coupling. Every run has a cutoff of 330 eV (the middle of its fade, and below the program's default for many elements), with our DFT code's larger frozen core for As, and Gaussian smearing of 0.01 eV. r²SCAN relaxed the structures, at its own lattice. The values in HSE06 and a dielectric-dependent r²SCAN hybrid (10.7% exact exchange, which is 1/ε∞ in r²SCAN) are single points on those. Each supercell's energy follows our DFT code's search for lower electronic states, magnetic ones included. The reference is a perfect supercell of 576 atoms with the same length along the line. Forces are under 0.02 eV/Å, at the k-point (¼, ¼, ¼). Charged cells have Kumagai and Oba's correction, with r²SCAN's static permittivity (a mean of 9.4), and the two cells are aligned by the potential at the atoms farthest from the cores. A charge counts only where our own test finds its carriers bound to the defect, and not spread through the cell or along a core. A carrier that only a hybrid's own relaxation would trap is missed.", "search": "At the core the learned potential PET-MAD made 96 relaxations, from unlike hollows and other places and from random leaps. At each charge of the main search another learned potential relaxed 76 starts. DFT relaxed 14 structures: the lowest of those, and at other charges its own lowest and some with a bond opened. The perfect crystal was searched likewise, with 14 in DFT.", "known_errors": "This kind of calculation missed its small check against measurements. In Si, r²SCAN binds neutral O 44% and neutral B 90% more strongly than measured, and neutral Au 53% more weakly, though measurements average over sites. A weaker check of sites, mostly against images of nitride alloys, passed with 9 of 10: in eight cases in GaN, AlN and diamond (four from one experiment) r²SCAN puts the solute on the observed side of the core, as its size alone would, and in GaN it picks the dislocation that gathers more Al, but not the one that gathers more Mg. Binding energies in other hosts, and the charge levels, are unchecked. In 15 repeats, a cell with 1.8 times the atoms changed r²SCAN's binding by 0.025 eV (3%) on average, and by up to 0.08 eV (20%) for a charged dopant in GaAs. In 5, a longer line changed it by 0.016 eV (1%) on average. In 29 random cases, two searches from different seeds, one twice as wide and neither with exchanges of atoms, gave main values within 0.05 eV in 25. For a vacancy and an interstitial in SiC they differed by 0.6 and 0.7 eV (19 and 66%). In 6 cases the energy at some charge differed by over 0.1 eV, so the other charges and the levels are less sure. On 67 bindings in 14 semiconductors, r²SCAN in VASP differed by 0.024 eV (2%) on average, and at most by 0.18 eV (43%), for Cu in InP. That leaves out five in which VASP ended in another spin state, and those in which it gave no value. In 58 tests of r²SCAN, PBEsol and RPBE on small cells, these settings gave forces within 0.5% of those at 600 eV with the default cores.", "doubts": ["A charged defect's binding here includes the electrostatic potential of a charged line, which depends on the distance to the other core, and in a real crystal on its screening.", "Some of these results are doubtful; see the notes after them."], "charge": {"at_the_core": -1, "in_the_perfect_crystal": 0}, "binding_energy_eV": {"r²SCAN": 3.28, "HSE06": 3.16, "dielectric-dependent r²SCAN hybrid": 3.27}, "agreement": "All find attraction. They span 0.12 eV, or 4% of their mean size.", "by_charge": {"+1": {"r²SCAN at the core": "leaves holes in a band", "r²SCAN in the perfect crystal": "1 B + 1 As at 1.46–1.86 Å, 0.0 μB"}, "0": {"r²SCAN at the core": "leaves holes in a band", "r²SCAN in the perfect crystal": "1 B at 1.40 Å, 1.0 μB"}, "−1": {"r²SCAN at the core": "2 As + 2 B at 2.11–2.43 Å, 0.0 μB", "r²SCAN in the perfect crystal": "4 As + 6 B at 2.13–2.46 Å, 0.0 μB", "binding_eV": {"r²SCAN": 3.48, "HSE06": 3.46}}, "−2": {"r²SCAN at the core": "1 B at 1.41 Å, 1.0 μB, but not stable while the clean core is neutral, so the core itself may hold these carriers", "r²SCAN in the perfect crystal": "not calculated"}, "−3": {"r²SCAN at the core": "1 B at 1.39 Å, 0.0 μB, but not stable while the clean core is neutral, so the core itself may hold these carriers", "r²SCAN in the perfect crystal": "leaves electrons in a band"}}, "charge_levels": {"about": "Transitions between the charges that count, in eV above the perfect crystal's valence edge, so with no shallow, hydrogen-like ones. HSE06 has only the charges that r²SCAN makes stable, or nearly so, in or near its gap, at the core or in the crystal. The core's are given only within the window in which the clean core stays neutral, as judged by the clean array's bands and by opening a bond to trap two carriers.", "r²SCAN": {"crystal's_gap": 1.4, "in_the_perfect_crystal": {"+1/0": 0.41, "0/−1": 0.9}, "window": [0.11, 0.7], "at_the_core": "none found", "binding_eV_with_the_Fermi_level_at_the_window's_ends": [2.39, 3.28]}, "HSE06": {"crystal's_gap": 1.84, "in_the_perfect_crystal": {"+1/0": 0.7, "0/−1": 1.22}, "window": [0.12, 1.16], "at_the_core": "none found", "binding_eV_with_the_Fermi_level_at_the_window's_ends": [1.78, 3.4]}}, "by_place": {"about": "r²SCAN's binding at each unlike place that it relaxed, with the charge −1 there and in the perfect crystal.", "columns": ["x from the core's middle (Å)", "y", "the clean site's volume (% over the crystal's)", "nearest atoms", "binding (eV)"], "rows": [[-0.1, -0.6, 6.0, "2 As + 2 B at 2.11–2.43 Å", 3.48], [0.1, 0.2, 5.6, "1 B at 1.43 Å", 2.99], [0.0, 0.8, 7.3, "1 B at 1.55 Å", 2.42], [-0.1, 1.7, 3.7, "1 B at 1.45 Å", 2.22]]}, "structures_in_r²SCAN": {"about": "Of the main states. Atoms are given in Å from the guest, with z along the line, and at the core y normal to {111}. The crystal's nearest neighbours are 2.07 Å apart. An interstitial's clean site is the six nearest atoms of the clean cell. A Löwdin charge depends on its basis, and suits only a comparison of the two places.", "clean_core": {"period_ang": 6.77, "in_6.77_ang_of_line": {"rings_of_3_4_5_or_7_atoms": {"5": 3}, "atoms_without_their_four_usual_neighbours": {"As bonded to 1 As and 3 B": 2}}, "shortest_and_longest_bonds_ang": {"B–As": [2.01, 2.19], "As–As": [2.6, 2.6]}, "least_and_greatest_bond_angle_deg": [93, 125]}, "at_the_core": {"ang_from_the_core's_middle": 0.6, "side": "the extra half-plane's (compressed)", "clean_site's_Voronoi_volume_percent_over_the_crystal's": 6.0, "electron's_potential_energy_at_the_clean_site_over_the_far_atoms'_eV": -0.47, "nearest_atoms": "2 As + 2 B at 2.11–2.43 Å", "host_atoms_that_moved_over_0.3_bonds": 4, "Lowdin_charge_e": -0.57, "moment_added_to_the_cell_muB": 0.0, "charge_correction_eV": 0.09, "atoms": ["F 0.00 0.00 0.00", "As 0.01 -0.24 -2.10", "As -0.01 -0.24 2.10", "B -1.80 0.63 -1.50", "B 1.80 0.61 1.51", "As -2.73 -0.07 0.26", "As 2.74 -0.07 -0.25", "B 1.84 0.61 -2.02", "B -1.83 0.64 2.03", "B -0.01 -2.25 1.75", "B 0.00 -2.26 -1.76", "As 0.94 -2.84 -0.03", "As -1.52 2.68 -1.07", "As 1.57 2.65 1.09", "B 0.51 3.31 -0.72", "B 2.86 -2.14 -0.17", "B -2.86 -2.16 0.16"]}, "in_the_perfect_crystal": {"nearest_atoms": "1 B at 1.40 Å", "host_atoms_that_moved_over_0.3_bonds": 1, "Lowdin_charge_e": -0.32, "moment_added_to_the_cell_muB": 1.0, "guest's_Hirshfeld_moment_muB": 0.05, "relaxation_volume_from_the_cell's_pressure_ang3": 14.8, "atoms": ["F 0.00 0.00 0.00", "B 1.32 0.31 0.35", "As -1.81 -0.84 0.45", "B -2.16 0.11 -1.32", "As 2.11 -0.53 -1.34", "As 1.08 2.33 0.42", "As 1.96 -0.54 2.11", "B -1.09 -2.72 0.43", "B -2.10 0.14 2.18", "B 0.96 0.15 -2.95", "B -0.01 2.89 -1.26", "As -1.02 -0.55 -2.93", "As -1.99 2.18 -1.26", "B 1.94 -2.60 -1.27", "As -0.04 -3.29 -1.27", "B -0.01 2.90 2.10", "As -1.99 2.20 2.10"]}}, "notes_on_the_results": {"doubts": ["Atoms over two bonds from the defect moved by up to 0.8 Å, so the core has shifted or been rebuilt, and the value holds for one defect in each 14 Å of line.", "In r²SCAN the clean cell would itself take up charge at that Fermi level, so the neutral line isn't the true reference there."]}, "run_times": ["r²SCAN relaxation of the host alone in the dipole's cell, with a search for lower electronic states, in our DFT code (576 atoms): 33 s on one H100.", "a search of a defect's sites and shapes, with the learned potential PET-MAD, 2 runs (576 atoms): 511 to 599 s each on 16 vCPUs (AMD EPYC 9755).", "r²SCAN relaxation of the defect in the dipole's cell, with a search for lower electronic states, in our DFT code, 14 runs (577 atoms): 22 to 64 s each on one H100.", "relaxations with a learned potential, and not DFT, 10 runs (577 atoms): 5 to 15 s each on one shared H100.", "r²SCAN relaxation of the host after the guest has left, in the dipole's cell, with a search for lower electronic states, in our DFT code, 3 runs (576 atoms): 21 to 29 s each on one H100.", "HSE06 single point of the defect in the dipole's cell, with a search for lower electronic states, in our DFT code, 2 runs (577 atoms): 37 to 38 s each on one H100.", "HSE06 single point of the host alone in the dipole's cell, with a search for lower electronic states, in our DFT code (576 atoms): 39 s on one H100.", "r²SCAN relaxation of carriers that the clean core traps, in the dipole's cell, with a search for lower electronic states, in our DFT code, 2 runs (576 atoms): 25 to 28 s each on one H100.", "HSE06 single point of carriers that the clean core traps, in the dipole's cell, with a search for lower electronic states, in our DFT code (576 atoms): 38 s on one H100.", "dielectric-dependent r²SCAN hybrid single point of the defect in the dipole's cell, with a search for lower electronic states, in our DFT code (577 atoms): 46 s on one H100.", "dielectric-dependent r²SCAN hybrid single point of the host alone in the dipole's cell, with a search for lower electronic states, in our DFT code (576 atoms): 48 s on one H100.", "r²SCAN relaxation of the host alone in the perfect supercell, with a search for lower electronic states, in our DFT code (576 atoms): 20 s on one H100.", "r²SCAN relaxation of the defect in the perfect supercell, with a search for lower electronic states, in our DFT code, 14 runs (577 atoms): 20 to 43 s each on one H100.", "HSE06 single point of the defect in the perfect supercell, with a search for lower electronic states, in our DFT code, 3 runs (577 atoms): 37 to 42 s each on one H100.", "HSE06 single point of the host alone in the perfect supercell, with a search for lower electronic states, in our DFT code (576 atoms): 38 s on one H100.", "dielectric-dependent r²SCAN hybrid single point of the defect in the perfect supercell, with a search for lower electronic states, in our DFT code (577 atoms): 51 s on one H100.", "dielectric-dependent r²SCAN hybrid single point of the host alone in the perfect supercell, with a search for lower electronic states, in our DFT code (576 atoms): 47 s on one H100."]}